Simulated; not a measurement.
{"formula": "Rb3PuBr7", "space_group": "Cm", "property": "band gap", "method": {"name": "HSE06, without phonons or spin–orbit coupling", "program": "dft", "known_error": "We have no test on such magnets, and in our tests on four magnetic dioxides of actinides HSE06 missed the measured gap by 0.3 eV on average."}, "notes": ["Whether the gap is direct is judged in the zone of the magnetic cell, which is twice as large as the crystal's primitive cell and folds its bands.", "Spin–orbit coupling, which is left out, splits a partly filled f shell, and may change this gap markedly.", "The remaining notes are on the crystal's structure and ground state.", "A partly filled 5f shell has several states in r²SCAN, and a calculation can end in one that is up to 0.1 eV per atom above the lowest, with another gap and another ranking of the magnetic orders.", "r²SCAN puts the filled 5f levels of plutonium too high and the empty ones too low, so the real gap may be much wider than r²SCAN's, as it was by 1.5 to 2 eV in our tests of three dioxides.", "r²SCAN+rVV10 can choose the wrong magnetic order, or give one to a crystal that really has none."], "caution": "The crystal's structure or ground state is in some doubt; see the notes after the results.", "values": {"band_gap_eV": 1.77, "gap_type": "direct", "least_direct_gap_eV": 1.77, "band_gap_with_spin_orbit_eV": null}, "structure": {"cell": {"a": 9.356, "b": 10.394, "c": 9.207, "beta": 109.39}, "sites": [["Rb", "2a", 0, 0, 0], ["Rb", "4b", 0.0791, 0.2637, 0.5426], ["Pu", "2a", 0.4972, 0, 0.0674], ["Br", "2a", 0.3687, 0, 0.3038], ["Br", "2a", 0.604, 0, 0.8213], ["Br", "2a", 0.892, 0, 0.6152], ["Br", "4b", 0.1962, 0.3158, 0.2293], ["Br", "4b", 0.2972, 0.1828, 0.904]], "relaxed_in": "r²SCAN+rVV10", "starting_structure": "a calculated one from the Alexandria database"}, "ground_state": {"method": "r²SCAN+rVV10", "program": "dft", "energy_above_hull_meV_per_atom": 57, "band_gap_eV": 0.8, "band_gap_with_spin_orbit_eV": 0.88, "magnetic_order": "antiferromagnetic", "kind_of_order_is_decided_in_this_method": false}, "notes_on_the_results": {"notes": ["HSE06 with spin–orbit coupling isn't set up here for magnets. The change that the coupling makes in r²SCAN+rVV10 would leave a gap of 1.85 eV, but what it does to this partly filled shell there needn't hold in HSE06.", "The remaining notes are on the crystal's structure and ground state.", "The crystal's relaxation moved far from the starting structure.", "The ground state's moments on plutonium are the spins alone, without the orbital moments that spin–orbit coupling brings. The real moments on plutonium, and their order, may be quite different, or they may vanish.", "The magnetic order is undecided, since the lowest states are too close to rank with confidence."]}, "run_times": {"this_property": ["HSE06 single point with band energies, 2 runs (22 atoms, 12 k-points, bands at 10 k-points, spin-polarised): 35 to 46 min each on 32 vCPUs (Intel Xeon).", "PBEsol+U single point, 2 runs (22 atoms, 4 k-points, spin-polarised): 35 to 92 s each on 4 vCPUs (Intel Xeon).", "PBEsol+U search for the lowest filling of the orbitals (22 atoms, 4 k-points, spin-polarised, light settings): 2.8 min on 4 vCPUs (Intel Xeon).", "Together these used 44 vCPU-hours."]}}